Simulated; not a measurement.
{"formula": "(NH4)2TiF6", "space_group": "P-3m1", "property": "refractive index and optical absorption", "method": {"name": "r²SCAN+rVV10 by independent particles, moved to HSE06's gap, without excitons, local fields, phonons or spin–orbit coupling", "program": "dft", "known_error": "In our tests on three crystals of molecules or rare-gas atoms the refractive index was 6 to 9% too high, partly because their relaxed cells are denser than the measured ones."}, "notes": ["The onsets rest on HSE06's gap, which is too narrow in such crystals, and leave out excitons, which lower a real edge and so take back much of that error, or reverse it. In our two tests, that gap lay 0.3 and 0.4 eV above the measured edge of absorption.", "The remaining notes are on the crystal's structure and ground state.", "In a crystal of molecules, the gap in r²SCAN+rVV10 was typically 35 to 45% narrower than by G₀W₀ in our tests."], "structure": {"cell": {"a": 5.857, "c": 4.62}, "sites": [["N", "2d", "1/3", "2/3", 0.3023], ["H", "2d", "1/3", "2/3", 0.0811], ["H", "6i", 0.2388, 0.7612, 0.3791], ["Ti", "1a", 0, 0, 0], ["F", "6i", 0.1521, 0.8479, 0.7704]], "relaxed_in": "r²SCAN+rVV10", "starting_structure": "a measured one from the Crystallography Open Database"}, "values": {"refractive_index_at_long_wavelengths": 1.54, "electronic_permittivity": 2.37, "refractive_index_at_589_nm": 1.55, "birefringence_at_long_wavelengths": 0.002, "birefringence_at_589_nm": 0.002, "abbe_number": 59, "onset_of_direct_absorption_at_1_per_μm_eV": 7.24, "onset_above_band_gap_eV": 0.05, "onset_of_direct_absorption_at_10_per_μm_eV": 7.3, "direct_absorption_at_589_nm_per_μm": 0, "efficiency_of_an_ideal_solar_cell_0.5_μm_thick_by_direct_absorption_percent": 0.0}, "ground_state": {"method": "r²SCAN+rVV10", "program": "dft", "energy_above_hull_meV_per_atom": 0, "magnetic_order": "none"}, "notes_on_the_results": {"notes": ["Every transition is moved up by 1.67 eV, which makes the least direct gap 7.19 eV, as in HSE06. That is also its band gap.", "The transition across r²SCAN+rVV10's least direct gap, at Γ, is forbidden or nearly so: its Kane energy 2|p|²/m is under 0.01 eV. The first transition at that point whose mean Kane energy is 1 eV or more lies 0.83 eV higher.", "The polarisations' onsets lie close together: their spread, from where one reaches 1 per μm to where all do, is 0.01 eV.", "Up to 14 eV, the mean ε₂, smoothed by 0.1 eV, has peaks of 3.9 at 7.7 eV, 1.1 at 8.7 eV, 4.5 at 10.5 eV and 4.5 at 11.4 eV."]}, "run_times": {"this_property": ["HSE06 single point with band energies (17 atoms, 48 k-points, bands at 2 k-points): 12 s on 16 vCPUs (AMD EPYC).", "r²SCAN+rVV10 single point with independent-particle optics (17 atoms, 150 k-points, 81 bands, k·p interpolation between the k-points): 39 s on 4 vCPUs (AMD EPYC).", "r²SCAN+rVV10 single point with independent-particle optics (17 atoms, 150 k-points, 1 k-point for the optics, 33 empty bands): 14 s on 4 vCPUs (AMD EPYC).", "Together these used 6.7 vCPU-minutes."]}}